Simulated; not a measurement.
{"formula": "Sc3MgCo2", "space_group": "P4/mmm", "property": "magnetic moments under pressure", "method": {"name": "r²SCAN, from cells of slightly less and more volume with the shape and atoms relaxed, at 0 K", "program": "dft", "known_error": "In our tests of r²SCAN on three strongly magnetic metals, the net moment's fall with pressure was within 12% of the measured one in two of them, but three times too small in YFe₂, and in 29 crystals whose d ln m/d ln V was 1 or more, another meta-GGA found no magnetic order in half, and typically differed by a factor of two in the rest."}, "notes": ["The remaining notes are on the crystal's structure and ground state.", "r²SCAN can give a metal moments that are too large, or that the real one lacks, and can choose the wrong order."], "values": {"log_moment_slope_with_log_volume": 1.2, "hydrostatic_bulk_modulus_GPa": 71.4}, "structure": {"cell": {"a": 3.174, "c": 10.942}, "sites": [["Sc", "1a", 0, 0, 0], ["Sc", "2g", 0, 0, 0.2819], ["Mg", "1d", 0.5, 0.5, 0.5], ["Co", "2h", 0.5, 0.5, 0.1486]], "relaxed_in": "r²SCAN", "starting_structure": "a calculated one, made by putting other elements into a structure from the Materials Project or the Crystallography Open Database and relaxing it with the learned potential PET-OMat"}, "ground_state": {"method": "r²SCAN", "program": "dft", "energy_above_hull_meV_per_atom": 0, "magnetic_order": "ferromagnetic"}, "notes_on_the_results": {"notes": ["With 2% less and more volume (steps of 0.02 in ln V), and the shape and atoms relaxed, in the same magnetic order, the pressure changes by +1.49 and −1.37 GPa, which is a bulk modulus of 71.4 GPa. Each 1% of volume changes a by 0.27% and c by 0.47%.", "The integral of the spin density's size, which is 0.76 μB per atom, changes by −2.46% when squeezed and by +2.33% when stretched, so d ln m/d ln V is 1.20. The net moment changes by −0.001 and +0.002 μB per formula unit."]}, "run_times": {"this_property": ["r²SCAN relaxation in a fixed cell, 7 runs (6 atoms, 768 k-points, spin-polarised): from 11 s (1 step) to 17 s (3 steps) on 16 vCPUs (AMD EPYC), summing to 96 s."]}}